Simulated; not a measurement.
{"material": "Zn₀.₉₃₇₅Mg₀.₀₆₂₅S₀.₃₁₂₅Se₀.₆₈₇₅/Ge on GaAs(110)", "family": "junctions between semiconductors of different families", "design": {"substrate": "GaAs", "face": "110", "first": "Zn0.9375Mg0.0625S0.3125Se0.6875", "second": "Ge"}, "junction": "Zn₀.₉₃₇₅Mg₀.₀₆₂₅S₀.₃₁₂₅Se₀.₆₈₇₅/Ge on GaAs(110)", "substrate": "GaAs", "face": "110", "method": "VASP. Each layer is strained to the substrate's lattice and relaxed in r²SCAN+rVV10. Its band edges are HSE06's, plus the shift that spin–orbit coupling gives the valence edge in r²SCAN. A superlattice of the two, relaxed in r²SCAN, lines them up. An alloy's conduction edge is the centre of its lowest unfolded valley. Its valence edge comes from the centre of its cell's three top levels, split again by the standard three-band formula, with its parents' calculated splitting under this strain and the cell's own strength of spin–orbit coupling.", "check_against_measurements": {"summary": "Against 14 measured junctions between families, the barrier for holes missed by 0.38 eV on average and by up to 0.75. Ten have germanium or its tin alloy as one side, six of them from one laboratory, and all ten steps came out too large in size. Only two join a III–V to a II–VI, and both came out about 0.2 eV too small. The other two, with silicon and copper chloride, came out 0.6 eV too small, and silicon-rich layers were left out of these rules after that was seen. Ten were measured on (001), where the offset depends on the interface's make-up, and all were calculated on (110). Barriers for electrons missed by 0.34 on average, their changes were no better than predicting none, and the gaps weren't scored.", "properties": {"barrier for holes": {"bar": "missed, with values 0.38 eV off on average against a bar of 0.34, though its error in a change is 0.17 where predicting no change has 0.49", "least_change_taken_as_resolved": "0.65 eV"}}, "failed": {"barrier for electrons": "an error in a change of 0.34 eV, against a bar of 0.17 and 0.33 for predicting no change"}}, "limits": "The atoms are at rest and the interfaces abrupt. Each layer is taken as coherent and uniform, whether or not it could be grown so. This method's gaps are mostly too small, by up to about 0.3 eV in cubic III–V compounds, 0.5 in cubic II–VI ones and 0.9 in ZnO, so it can close a narrow gap that is really open. Real interfaces between families mix and dope each other, which is left out. Against the centre of the top levels in cells of 256 atoms, in r²SCAN without spin–orbit coupling, an alloy's valence edge was mostly within 0.04 eV, but up to 0.12 too low in alloys of very unlike anions, whose highest, partly localised level lay up to 0.18 above it. The small cell also mixes the valleys, so the conduction edge can lie 0.3 eV above the cell's lowest level, and is then uncertain by about 0.1.", "definition": "A barrier is the step in energy that a carrier meets in passing from the first layer into the second, as the mean of the superlattice's two interfaces. For electrons it is the second layer's conduction edge less the first's, and for holes the first layer's valence edge less the second's.", "barriers_eV": {"HSE06": {"electrons": -0.04, "holes": -1.686}, "HSE06 with spin–orbit coupling": {"electrons": -0.04, "holes": -1.712}}, "alignment_as_calculated": "of type I, with both carriers in the second layer, though its smaller barrier is near enough to zero for the method's error to change the type", "first_layer": {"material": "Zn0.9375Mg0.0625S0.3125Se0.6875", "cell": "one special quasirandom structure of 32 atoms", "unstrained_a_by_Vegards_law_A": 5.579, "mean_strain_in_plane_percent": 1.29, "strain_along_growth_axis_percent": -0.99, "mean_tensile_stress_in_plane_GPa": 1.7, "mean_bond_lengths_A": {"Mg–S": 2.44, "Mg–Se": 2.535, "Zn–S": 2.363, "Zn–Se": 2.453}, "band_gap_eV": {"HSE06": 2.533, "HSE06 with spin–orbit coupling": 2.463}, "HSE06_valleys_above_conduction_edge_eV": {"Γ": [0.0], "L": [1.18, 1.18, 1.34, 1.34], "X": [1.33, 1.33, 1.34], "Δ": [1.46, 1.46, 1.47]}, "splitting_of_top_two_valence_bands_from_its_parents_under_this_strain_eV": 0.096, "small_cells_own_highest_level_above_the_valence_edge_eV": 0.009, "structure_before_relaxing": {"cell_A": [[7.992, 0.0, 0.0], [0.0, 11.302, 0.0], [0.0, 0.0, 7.829]], "symbols": ["Zn", "Se", "Zn", "S", "Zn", "Se", "Zn", "S", "Zn", "S", "Mg", "Se", "Zn", "Se", "Zn", "Se", "Zn", "S", "Zn", "Se", "Zn", "Se", "Zn", "S", "Zn", "Se", "Zn", "Se", "Zn", "Se", "Zn", "Se"], "positions_A": [[0.0, 0.0, 0.979], [0.0, 1.413, 2.936], [1.998, 2.826, 2.936], [1.998, 4.238, 0.979], [0.0, 0.0, 4.893], [0.0, 1.413, 6.851], [1.998, 2.826, 6.851], [1.998, 4.238, 4.893], [0.0, 5.651, 0.979], [0.0, 7.064, 2.936], [1.998, 8.476, 2.936], [1.998, 9.889, 0.979], [0.0, 5.651, 4.893], [0.0, 7.064, 6.851], [1.998, 8.476, 6.851], [1.998, 9.889, 4.893], [3.996, 0.0, 0.979], [3.996, 1.413, 2.936], [5.994, 2.826, 2.936], [5.994, 4.238, 0.979], [3.996, 0.0, 4.893], [3.996, 1.413, 6.851], [5.994, 2.826, 6.851], [5.994, 4.238, 4.893], [3.996, 5.651, 0.979], [3.996, 7.064, 2.936], [5.994, 8.476, 2.936], [5.994, 9.889, 0.979], [3.996, 5.651, 4.893], [3.996, 7.064, 6.851], [5.994, 8.476, 6.851], [5.994, 9.889, 4.893]]}, "structure_after_relaxing": {"cell_A": [[7.992, 0.0, 0.0], [0.0, 11.302, 0.0], [0.0, 0.0, 7.812]], "symbols": ["Zn", "Se", "Zn", "S", "Zn", "Se", "Zn", "S", "Zn", "S", "Mg", "Se", "Zn", "Se", "Zn", "Se", "Zn", "S", "Zn", "Se", "Zn", "Se", "Zn", "S", "Zn", "Se", "Zn", "Se", "Zn", "Se", "Zn", "Se"], "positions_A": [[-0.01, 0.041, 0.969], [0.01, 1.489, 2.938], [2.059, 2.879, 2.939], [1.992, 4.242, 0.996], [0.003, 0.027, 4.889], [0.011, 1.496, 6.826], [2.0, 2.939, 6.833], [1.996, 4.25, 4.869], [0.04, 5.596, 1.026], [-0.063, 6.942, 2.945], [1.913, 8.374, 2.927], [2.008, 9.96, 0.951], [-0.018, 5.546, 4.84], [0.016, 7.022, 6.827], [2.012, 8.478, 6.822], [2.012, 9.955, 4.894], [4.012, 0.088, 1.041], [3.987, 1.486, 2.941], [5.931, 2.821, 2.988], [5.988, 4.228, 0.982], [4.01, 0.069, 4.819], [3.993, 1.485, 6.826], [6.0, 2.878, 6.768], [5.991, 4.232, 4.868], [3.939, 5.566, 0.966], [4.036, 6.974, 2.944], [6.051, 8.368, 2.932], [5.993, 9.902, 1.005], [4.006, 5.514, 4.896], [3.991, 7.026, 6.825], [5.995, 8.454, 6.84], [5.999, 9.899, 4.86]]}}, "second_layer": {"material": "Ge", "cell": "four atoms", "unstrained_a_by_Vegards_law_A": 5.65, "mean_strain_in_plane_percent": 0.02, "strain_along_growth_axis_percent": 0.04, "mean_tensile_stress_in_plane_GPa": -0.0, "mean_bond_lengths_A": {"Ge–Ge": 2.447}, "band_gap_eV": {"HSE06": 0.806, "HSE06 with spin–orbit coupling": 0.711}, "HSE06_valleys_above_conduction_edge_eV": {"L": [0.0, 0.0, -0.0, -0.0], "Γ": [0.08], "Δ": [0.24, 0.24, 0.24], "X": [0.44, 0.44, 0.44]}, "r2SCAN_splitting_of_top_two_valence_bands_eV": 0.002, "structure_before_relaxing": {"cell_A": [[3.996, 0.0, 0.0], [0.0, 5.651, 0.0], [0.0, 0.0, 3.995]], "symbols": ["Ge", "Ge", "Ge", "Ge"], "positions_A": [[0.0, 0.0, 0.999], [0.0, 1.413, 2.996], [1.998, 2.826, 2.996], [1.998, 4.238, 0.999]]}, "structure_after_relaxing": {"cell_A": [[3.996, 0.0, 0.0], [0.0, 5.651, 0.0], [0.0, 0.0, 3.997]], "symbols": ["Ge", "Ge", "Ge", "Ge"], "positions_A": [[0.0, 0.0, 0.999], [-0.0, 1.413, 2.998], [1.998, 2.826, 2.998], [1.998, 4.238, 0.999]]}}, "superlattice_before_relaxing": {"cell_A": [[7.992, 0.0, 0.0], [0.0, 11.302, 0.0], [0.0, 0.0, 31.611]], "symbols": ["Zn", "Se", "Zn", "S", "Zn", "Se", "Zn", "S", "Zn", "S", "Mg", "Se", "Zn", "Se", "Zn", "Se", "Zn", "S", "Zn", "Se", "Zn", "Se", "Zn", "S", "Zn", "Se", "Zn", "Se", "Zn", "Se", "Zn", "Se", "Zn", "Se", "Zn", "S", "Zn", "Se", "Zn", "S", "Zn", "S", "Mg", "Se", "Zn", "Se", "Zn", "Se", "Zn", "S", "Zn", "Se", "Zn", "Se", "Zn", "S", "Zn", "Se", "Zn", "Se", "Zn", "Se", "Zn", "Se", "Ge", "Ge", "Ge", "Ge", "Ge", "Ge", "Ge", "Ge", "Ge", "Ge", "Ge", "Ge", "Ge", "Ge", "Ge", "Ge", "Ge", "Ge", "Ge", "Ge", "Ge", "Ge", "Ge", "Ge", "Ge", "Ge", "Ge", "Ge", "Ge", "Ge", "Ge", "Ge", "Ge", "Ge", "Ge", "Ge", "Ge", "Ge", "Ge", "Ge", "Ge", "Ge", "Ge", "Ge", "Ge", "Ge", "Ge", "Ge", "Ge", "Ge", "Ge", "Ge", "Ge", "Ge", "Ge", "Ge", "Ge", "Ge", "Ge", "Ge", "Ge", "Ge", "Ge", "Ge"], "positions_A": [[7.982, 0.041, 0.969], [0.01, 1.489, 2.938], [2.059, 2.879, 2.939], [1.992, 4.242, 0.996], [0.003, 0.027, 4.889], [0.011, 1.496, 6.826], [2.0, 2.939, 6.833], [1.996, 4.25, 4.869], [0.04, 5.596, 1.026], [7.929, 6.942, 2.945], [1.913, 8.374, 2.927], [2.008, 9.96, 0.951], [7.974, 5.546, 4.84], [0.016, 7.022, 6.827], [2.012, 8.478, 6.822], [2.012, 9.955, 4.894], [4.012, 0.088, 1.041], [3.987, 1.486, 2.941], [5.931, 2.821, 2.988], [5.988, 4.228, 0.982], [4.01, 0.069, 4.819], [3.993, 1.485, 6.826], [6.0, 2.878, 6.768], [5.991, 4.232, 4.868], [3.939, 5.566, 0.966], [4.036, 6.974, 2.944], [6.051, 8.368, 2.932], [5.993, 9.902, 1.005], [4.006, 5.514, 4.896], [3.991, 7.026, 6.825], [5.995, 8.454, 6.84], [5.999, 9.899, 4.86], [7.982, 0.041, 8.781], [0.01, 1.489, 10.75], [2.059, 2.879, 10.751], [1.992, 4.242, 8.808], [0.003, 0.027, 12.702], [0.011, 1.496, 14.638], [2.0, 2.939, 14.645], [1.996, 4.25, 12.681], [0.04, 5.596, 8.838], [7.929, 6.942, 10.757], [1.913, 8.374, 10.739], [2.008, 9.96, 8.763], [7.974, 5.546, 12.652], [0.016, 7.022, 14.639], [2.012, 8.478, 14.634], [2.012, 9.955, 12.706], [4.012, 0.088, 8.853], [3.987, 1.486, 10.753], [5.931, 2.821, 10.8], [5.988, 4.228, 8.794], [4.01, 0.069, 12.631], [3.993, 1.485, 14.638], [6.0, 2.878, 14.58], [5.991, 4.232, 12.68], [3.939, 5.566, 8.778], [4.036, 6.974, 10.756], [6.051, 8.368, 10.744], [5.993, 9.902, 8.817], [4.006, 5.514, 12.708], [3.991, 7.026, 14.637], [5.995, 8.454, 14.652], [5.999, 9.899, 12.672], [0.0, 0.0, 16.623], [0.0, 1.413, 18.622], [1.998, 2.826, 18.622], [1.998, 4.238, 16.623], [0.0, 0.0, 20.62], [0.0, 1.413, 22.619], [1.998, 2.826, 22.619], [1.998, 4.238, 20.62], [0.0, 0.0, 24.617], [0.0, 1.413, 26.615], [1.998, 2.826, 26.615], [1.998, 4.238, 24.617], [0.0, 0.0, 28.614], [0.0, 1.413, 30.612], [1.998, 2.826, 30.612], [1.998, 4.238, 28.614], [0.0, 5.651, 16.623], [0.0, 7.064, 18.622], [1.998, 8.477, 18.622], [1.998, 9.889, 16.623], [0.0, 5.651, 20.62], [0.0, 7.064, 22.619], [1.998, 8.477, 22.619], [1.998, 9.889, 20.62], [0.0, 5.651, 24.617], [0.0, 7.064, 26.615], [1.998, 8.477, 26.615], [1.998, 9.889, 24.617], [0.0, 5.651, 28.614], [0.0, 7.064, 30.612], [1.998, 8.477, 30.612], [1.998, 9.889, 28.614], [3.996, 0.0, 16.623], [3.996, 1.413, 18.622], [5.994, 2.826, 18.622], [5.994, 4.238, 16.623], [3.996, 0.0, 20.62], [3.996, 1.413, 22.619], [5.994, 2.826, 22.619], [5.994, 4.238, 20.62], [3.996, 0.0, 24.617], [3.996, 1.413, 26.615], [5.994, 2.826, 26.615], [5.994, 4.238, 24.617], [3.996, 0.0, 28.614], [3.996, 1.413, 30.612], [5.994, 2.826, 30.612], [5.994, 4.238, 28.614], [3.996, 5.651, 16.623], [3.996, 7.064, 18.622], [5.994, 8.477, 18.622], [5.994, 9.889, 16.623], [3.996, 5.651, 20.62], [3.996, 7.064, 22.619], [5.994, 8.477, 22.619], [5.994, 9.889, 20.62], [3.996, 5.651, 24.617], [3.996, 7.064, 26.615], [5.994, 8.477, 26.615], [5.994, 9.889, 24.617], [3.996, 5.651, 28.614], [3.996, 7.064, 30.612], [5.994, 8.477, 30.612], [5.994, 9.889, 28.614]]}, "superlattice_after_relaxing": {"cell_A": [[7.992, 0.0, 0.0], [0.0, 11.302, 0.0], [0.0, 0.0, 31.611]], "symbols": ["Zn", "Se", "Zn", "S", "Zn", "Se", "Zn", "S", "Zn", "S", "Mg", "Se", "Zn", "Se", "Zn", "Se", "Zn", "S", "Zn", "Se", "Zn", "Se", "Zn", "S", "Zn", "Se", "Zn", "Se", "Zn", "Se", "Zn", "Se", "Zn", "Se", "Zn", "S", "Zn", "Se", "Zn", "S", "Zn", "S", "Mg", "Se", "Zn", "Se", "Zn", "Se", "Zn", "S", "Zn", "Se", "Zn", "Se", "Zn", "S", "Zn", "Se", "Zn", "Se", "Zn", "Se", "Zn", "Se", "Ge", "Ge", "Ge", "Ge", "Ge", "Ge", "Ge", "Ge", "Ge", "Ge", "Ge", "Ge", "Ge", "Ge", "Ge", "Ge", "Ge", "Ge", "Ge", "Ge", "Ge", "Ge", "Ge", "Ge", "Ge", "Ge", "Ge", "Ge", "Ge", "Ge", "Ge", "Ge", "Ge", "Ge", "Ge", "Ge", "Ge", "Ge", "Ge", "Ge", "Ge", "Ge", "Ge", "Ge", "Ge", "Ge", "Ge", "Ge", "Ge", "Ge", "Ge", "Ge", "Ge", "Ge", "Ge", "Ge", "Ge", "Ge", "Ge", "Ge", "Ge", "Ge", "Ge", "Ge"], "positions_A": [[7.965, -0.005, 0.914], [0.003, 1.34, 2.967], [2.052, 2.716, 2.947], [1.987, 4.125, 1.007], [0.002, -0.127, 4.905], [0.01, 1.338, 6.842], [1.998, 2.783, 6.822], [1.995, 4.097, 4.866], [0.051, 5.582, 0.951], [7.931, 6.784, 2.983], [1.915, 8.195, 2.918], [1.998, 9.851, 0.96], [7.975, 5.39, 4.859], [0.017, 6.873, 6.832], [2.013, 8.327, 6.808], [2.009, 9.798, 4.869], [4.012, 0.05, 0.998], [3.98, 1.339, 2.985], [5.924, 2.663, 2.99], [5.981, 4.144, 0.995], [4.005, -0.084, 4.844], [3.992, 1.334, 6.839], [5.999, 2.723, 6.766], [5.991, 4.079, 4.866], [3.914, 5.544, 0.87], [4.033, 6.807, 2.966], [6.05, 8.185, 2.94], [5.986, 9.786, 1.043], [4.003, 5.359, 4.911], [3.99, 6.874, 6.835], [5.995, 8.298, 6.82], [5.994, 9.748, 4.844], [7.983, -0.118, 8.796], [0.016, 1.332, 10.761], [2.065, 2.717, 10.703], [1.994, 4.095, 8.783], [0.008, -0.149, 12.7], [0.009, 1.366, 14.635], [2.011, 2.867, 14.631], [2.002, 4.089, 12.607], [0.042, 5.447, 8.835], [7.942, 6.793, 10.753], [1.924, 8.218, 10.725], [2.009, 9.801, 8.752], [7.975, 5.364, 12.623], [0.013, 6.928, 14.574], [2.017, 8.425, 14.722], [2.019, 9.794, 12.687], [4.015, -0.077, 8.847], [3.99, 1.326, 10.741], [5.935, 2.658, 10.774], [5.991, 4.081, 8.785], [4.02, -0.109, 12.603], [4.01, 1.361, 14.594], [6.005, 2.856, 14.67], [5.997, 4.058, 12.649], [3.939, 5.419, 8.793], [4.044, 6.826, 10.774], [6.065, 8.212, 10.713], [5.995, 9.745, 8.793], [4.015, 5.334, 12.704], [4.011, 6.928, 14.612], [6.009, 8.429, 14.699], [6.005, 9.743, 12.619], [0.009, 0.035, 16.733], [0.007, 1.583, 18.63], [2.004, 2.994, 18.629], [2.009, 4.294, 16.562], [0.003, 0.158, 20.624], [-0.001, 1.579, 22.613], [1.996, 2.99, 22.639], [2.001, 4.393, 20.634], [-0.005, 0.163, 24.603], [-0.01, 1.57, 26.598], [1.99, 2.979, 26.648], [1.993, 4.398, 24.644], [-0.007, 0.182, 28.6], [-0.013, 1.48, 30.662], [1.987, 2.89, 30.569], [1.99, 4.423, 28.64], [0.011, 5.688, 16.734], [0.007, 7.254, 18.622], [2.005, 8.665, 18.653], [2.005, 9.933, 16.575], [0.003, 5.808, 20.609], [-0.0, 7.221, 22.613], [1.997, 8.634, 22.637], [2.001, 10.051, 20.652], [-0.005, 5.811, 24.613], [-0.008, 7.228, 26.606], [1.991, 8.638, 26.614], [1.993, 10.054, 24.624], [-0.006, 5.836, 28.611], [0.009, 7.107, 30.696], [1.991, 8.524, 30.481], [1.987, 10.073, 28.596], [4.004, 0.036, 16.711], [4.004, 1.585, 18.617], [6.002, 2.995, 18.635], [6.003, 4.299, 16.576], [3.999, 0.159, 20.618], [3.995, 1.579, 22.614], [5.993, 2.99, 22.633], [5.996, 4.395, 20.635], [3.991, 0.164, 24.611], [3.992, 1.569, 26.614], [5.987, 2.986, 26.625], [5.989, 4.4, 24.629], [3.983, 0.18, 28.624], [3.991, 1.483, 30.692], [5.986, 2.866, 30.49], [5.985, 4.43, 28.607], [4.005, 5.687, 16.756], [4.002, 7.254, 18.635], [5.999, 8.664, 18.644], [6.004, 9.936, 16.561], [3.999, 5.807, 20.614], [3.994, 7.221, 22.611], [5.992, 8.633, 22.641], [5.997, 10.05, 20.65], [3.991, 5.81, 24.605], [3.989, 7.229, 26.59], [5.986, 8.643, 26.636], [5.989, 10.053, 24.634], [3.985, 5.837, 28.587], [3.971, 7.105, 30.664], [5.985, 8.493, 30.531], [5.985, 10.065, 28.64]]}, "run_times": ["r²SCAN+rVV10 relaxation of a strained layer in VASP, 2 runs (4 to 32 atoms): 121 to 1,319 s each on 16 vCPUs (AMD EPYC).", "r²SCAN and HSE06 levels of a strained layer in VASP, 2 runs (4 to 32 atoms): 413 to 1,485 s each on 16 vCPUs (AMD EPYC).", "r²SCAN levels of a strained layer, without and with spin–orbit coupling, in VASP, 2 runs (4 to 32 atoms): 45 to 686 s each on 16 vCPUs (AMD EPYC, Intel Xeon).", "r²SCAN relaxation of the superlattice in VASP (128 atoms): 3,860 s on 60 vCPUs (AMD EPYC)."]}